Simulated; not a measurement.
{"formula": "C5H6N3NaO7", "space_group": "P2_1/m", "property": "electric field gradients and quadrupole couplings", "method": {"name": "r²SCAN+rVV10", "program": "dft", "known_error": "In our tests on 74 crystals, 83 quadrupole couplings of various elements lay typically 10% from the measured ones, and within 25% four times in five, though small ones can be far off."}, "notes": ["The gradients are for atoms at rest. Vzz is the tensor's principal value of largest size. A coupling is the size of eQVzz/h, for the isotope's tabulated quadrupole moment Q (Stone, IAEA, INDC(NDS)-0833, 2021). A site's number counts its element's sites in the structure's order.", "Our tests had no ²H, and no ¹⁴N in a molecule. Where water or a CH₃, NH₃ or NH₄ group turns, a measured coupling is an average, and can be far smaller.", "The remaining notes are on the crystal's structure and ground state.", "The gap in r²SCAN+rVV10 is typically 20 to 30% too narrow, by our tests."], "caution": "Some of these results are doubtful; see the notes after them.", "values": {"sites": {"Na": {"Vzz_1e21_V_per_m2": 1.24, "asymmetry": 0.78, "Vzz_axis": "towards a neighbouring O", "isotope": "23Na", "quadrupole_coupling_size_MHz": 3.11, "highest_NQR_line_MHz": 1.71}, "C1": {"Vzz_1e21_V_per_m2": 3.23, "asymmetry": 0.11}, "C2": {"Vzz_1e21_V_per_m2": 4.16, "asymmetry": 0.52}, "C3": {"Vzz_1e21_V_per_m2": 2.9, "asymmetry": 0.5}, "O1": {"Vzz_1e21_V_per_m2": -16.3, "asymmetry": 0.29, "isotope": "17O", "quadrupole_coupling_size_MHz": 10.1, "highest_NQR_line_MHz": 2.98}, "O2": {"Vzz_1e21_V_per_m2": -21.6, "asymmetry": 0.77, "isotope": "17O", "quadrupole_coupling_size_MHz": 13.3, "highest_NQR_line_MHz": 3.66}, "O3": {"Vzz_1e21_V_per_m2": -13.9, "asymmetry": 0.83, "isotope": "17O", "quadrupole_coupling_size_MHz": 8.6, "highest_NQR_line_MHz": 2.34}, "O4": {"Vzz_1e21_V_per_m2": -21.1, "asymmetry": 0.82, "isotope": "17O", "quadrupole_coupling_size_MHz": 13.1, "highest_NQR_line_MHz": 3.56}, "N1": {"Vzz_1e21_V_per_m2": -8.31, "asymmetry": 0.0, "isotope": "14N", "quadrupole_coupling_size_MHz": 4.11, "highest_NQR_line_MHz": 3.08}, "N2": {"Vzz_1e21_V_per_m2": -2.1, "asymmetry": 0.39, "isotope": "14N", "quadrupole_coupling_size_MHz": 1.04, "highest_NQR_line_MHz": 0.882}, "H1": {"Vzz_1e21_V_per_m2": 2.71, "asymmetry": 0.05, "isotope": "2H", "quadrupole_coupling_size_MHz": 0.187, "highest_NQR_line_MHz": 0.143}, "H2": {"Vzz_1e21_V_per_m2": 3.82, "asymmetry": 0.11, "isotope": "2H", "quadrupole_coupling_size_MHz": 0.264, "highest_NQR_line_MHz": 0.205}, "H3": {"Vzz_1e21_V_per_m2": 3.88, "asymmetry": 0.12, "isotope": "2H", "quadrupole_coupling_size_MHz": 0.268, "highest_NQR_line_MHz": 0.209}}}, "structure": {"cell": {"a": 3.493, "b": 13.997, "c": 8.88, "beta": 103.92}, "sites": [["Na", "2e", 0.0243, 0.25, 0.3265], ["C", "2e", 0.3023, 0.25, 0.7515], ["C", "4f", 0.194, 0.1689, 0.9878], ["C", "4f", 0.2605, 0.1647, 0.8403], ["O", "2e", 0.3603, 0.25, 0.6191], ["O", "4f", 0.1902, 0.0017, 0.8471], ["O", "4f", 0.4271, 0.6428, 0.6109], ["O", "4f", 0.4175, 0.061, 0.662], ["N", "2e", 0.1612, 0.25, 0.0629], ["N", "4f", 0.2899, 0.0707, 0.7796], ["H", "4f", 0.1724, 0.1027, 0.0484], ["H", "4f", 0.4594, 0.6477, 0.5055], ["H", "4f", 0.419, 0.5748, 0.6311]], "relaxed_in": "r²SCAN+rVV10", "starting_structure": "a measured one from the Crystallography Open Database"}, "ground_state": {"method": "r²SCAN+rVV10", "program": "dft", "energy_above_hull_meV_per_atom": 450, "magnetic_order": "none"}, "notes_on_the_results": {"notes": ["Where the asymmetry is near 1, Vzz's sign and axis say little.", "The remaining notes are on the crystal's structure and ground state.", "Its volume ends 8% smaller than in the measured structure from which it began. The calculation leaves out thermal and zero-point expansion."]}, "run_times": {"this_property": ["r²SCAN+rVV10 single point with electric field gradients (44 atoms, 96 k-points): 19 s on 16 vCPUs (AMD EPYC)."]}}